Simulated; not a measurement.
{"formula": "MgZnO2", "space_group": "Pmc2_1", "property": "orbital make-up of the electronic states", "method": {"name": "r²SCAN, with Löwdin's projections of the states", "program": "our DFT code", "known_error": "In our tests on 61 crystals, our DFT code and VASP agreed within 0.05 eV on a centre and 1 point on a share nine times in ten, but another choice of orbitals often changes a share by 10 to 60% of itself, and typically moves a centre by 0.1 eV, or by 0.3 for an early metal's d and 0.7 for a metal's p."}, "notes": ["Our DFT code projects the states on free atoms' orbitals, made orthogonal by Löwdin's method, and our own script averages over energy, so counts and shares are approximate.", "A shell's centre is the mean energy of the middle 80% of its filled states, over all its element's atoms, and its marks are the means around their 10% and 90% points. Its count includes its share of the bonds, so a formally empty shell has one too.", "What a shell has below the lowest energy that is counted, as in the 2s bands of N, O and F, is left out, so its count can be short.", "In our tests against measurement (in arXiv:1505.05245 and arXiv:2007.11150), r²SCAN put the d states of Zn and Cd 1.6 to 3.2 eV too high.", "Energies are from the valence-band top, and states are counted down to −12 eV, or −17 for Zn 3d. A shell may have gaps between its marks, so its centre is a mean and needn't be a level. Weight in a distant band can pull a mark far out, and the centre too.", "The shares of the highest filled and the lowest empty state are means over any states that are degenerate with them. Those within 0.3 eV can differ, since a flatter band nearby can outweigh that state.", "The remaining notes are on the crystal's structure and ground state.", "The gap in r²SCAN is typically 20 to 30% too narrow, by our tests."], "caution": "Some of these results are doubtful; see the notes after them.", "structure": {"cell": {"a": 3.265, "b": 5.614, "c": 5.153}, "sites": [["Mg", "2a", 0, 0.1706, 0], ["Zn", "2b", 0.5, 0.3329, 0.5002], ["O", "2a", 0, 0.1638, 0.6163], ["O", "2b", 0.5, 0.3324, 0.1146]], "relaxed_in": "r²SCAN", "starting_structure": "an ordered model of a disordered alloy, made by putting other elements into a structure from the Materials Project or the Crystallography Open Database and relaxing it with the learned potential PET-OMat"}, "values": {"filled_shells": {"Zn 3d": {"electrons_per_atom": 9.9, "centre_eV": -4.07, "lower_mark_eV": -4.9, "upper_mark_eV": -1.5}, "O 2p": {"electrons_per_atom": 5.5, "centre_eV": -2.16, "lower_mark_eV": -4.7, "upper_mark_eV": -0.5}}, "shares_within_0.3_eV_of_the_valence_band_top_percent": {"O 2p": 79, "Zn 3d": 19, "the rest": 2}, "shares_within_0.3_eV_of_the_conduction_band_bottom_percent": {"O 2p": 7, "the rest": 93}, "shares_of_the_highest_filled_state_percent": {"O 2p": 79, "Zn 3d": 20, "the rest": 2}, "shares_of_the_lowest_empty_state_percent": {"O 2p": 2, "the rest": 98}}, "ground_state": {"method": "r²SCAN", "program": "our DFT code", "energy_above_hull_meV_per_atom": 51, "magnetic_order": "none"}, "notes_on_the_results": {"notes": ["The rest of the states lies in shells that aren't named, such as most elements' outer s, or in no orbital, as between the atoms. At the conduction-band bottom it is so large that the named shells are a poor description. Most metals' empty p shells aren't projected on, so their neighbours' counts and shares take in part of that weight."]}, "run_times": {"this_property": ["Our DFT code, r²SCAN single point with density of states (8 atoms, 200 k-points, 1,870-point k-mesh for the density of states): 15 s on 16 vCPUs (AMD EPYC)."]}}